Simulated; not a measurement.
{"formula": "CaLa2PtO6", "space_group": "P2_1/c", "property": "band gap under pressure", "method": {"name": "r²SCAN, from cells of slightly less and more volume with the shape and atoms relaxed, at 0 K", "program": "dft", "known_error": "In our tests of r²SCAN on nine mostly stiff crystals without moments, the gap's dE/d ln V was on average 1.0 eV from the measured one and its dE/dP 7 meV per GPa, though a soft crystal's error per GPa can be many times that."}, "notes": ["The slopes leave out spin–orbit coupling, which can change them.", "The remaining notes are on the crystal's structure and ground state.", "In our tests on compounds of Rh, Ir, Pd, Pt or Au with oxygen or a halogen, the gap in r²SCAN was typically 30 to 50% narrower than HSE06's, which may itself be too wide."], "values": {"gap_slope_with_pressure_meV_per_GPa": 21.3, "gap_slope_with_log_volume_eV": -3.24, "least_direct_gap_slope_with_log_volume_eV": -3.49, "hydrostatic_bulk_modulus_GPa": 152}, "structure": {"cell": {"a": 5.689, "b": 5.939, "c": 9.909, "beta": 124.52}, "sites": [["Ca", "2a", 0, 0, 0], ["La", "4e", 0.266, 0.0572, 0.7491], ["Pt", "2d", 0.5, 0, 0.5], ["O", "4e", 0.1575, 0.0417, 0.2663], ["O", "4e", 0.2646, 0.6872, 0.0532], ["O", "4e", 0.3801, 0.2154, 0.0605]], "relaxed_in": "r²SCAN", "starting_structure": "a calculated one from the Alexandria database"}, "ground_state": {"method": "r²SCAN", "program": "dft", "energy_above_hull_meV_per_atom": 0, "band_gap_eV": 2.75, "band_gap_with_spin_orbit_eV": 2.65, "magnetic_order": "none"}, "notes_on_the_results": {"notes": ["With 2% less and more volume (steps of 0.02 in ln V), and the shape and atoms relaxed, the pressure changes by +3.18 and −2.89 GPa, which is a bulk modulus of 152 GPa. Each 1% of volume changes a by 0.31%, b by 0.32% and c by 0.34%, and the angles too.", "The r²SCAN gap changes by +65 meV when squeezed and by −64 meV when stretched, so dE/d ln V is −3.24 eV and dE/dP is 21.3 meV per GPa.", "The least direct gap changes by +71 meV when squeezed and by −69 meV when stretched, so its dE/d ln V is −3.49 eV and its dE/dP is 23.0 meV per GPa."]}, "run_times": {"this_property": ["r²SCAN relaxation in a fixed cell, 7 runs (20 atoms, 150 k-points): from 14 s (1 step) to 31 s (4 steps) on 16 vCPUs (AMD EPYC), summing to 2.8 min.", "r²SCAN single point with band energies, 3 runs (20 atoms, 36 k-points): from 10 s (bands at 59 k-points) to 14 s (bands at 62 k-points) on 16 vCPUs (AMD EPYC), summing to 34 s.", "Together these used 54 vCPU-minutes."]}}